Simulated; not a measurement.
{"formula": "La2MnRh4As3", "space_group": "P-4m2", "property": "relaxed structure and formation energy", "method": {"name": "r²SCAN", "program": "dft", "known_error": "On magnetic metals in our tests, it missed measured formation enthalpies by 0.08 eV per atom and volumes by 2% on average. Its competing phases and elements may have used any of our builds. Put on one zero, their energies agreed within 0.13 meV per atom in nine of ten, but about one magnetic run in fifty ended in another state."}, "notes": ["A learned potential took the relaxation's first steps, and DFT finished it. No distortion of lower symmetry was looked for, except any that an order of spins or orbitals brings, so the crystal may be unstable against one.", "The hull is built from a list of measured and predicted phases of these elements, in the same method. Most of those were relaxed by a learned potential and then loosely by DFT, which in a few left the potential's cell as it was.", "In our tests the cohesive energies of 22 transition metals missed by 0.4 eV per atom on average, and a compound carries its elements' errors in proportion.", "The states at the Fermi level are averaged over about 0.1 eV.", "A label such as Rh1 counts that element's sites, in the structure's order.", "Our list of phases has no other structure of this formula, so none was compared.", "r²SCAN can give a metal moments that are too large, or that the real one lacks, and can choose the wrong order."], "values": {"formation_energy_eV_per_atom": -0.997, "energy_above_hull_meV_per_atom": 31, "cohesive_energy_eV_per_atom": 5.14, "band_gap_eV": 0.0, "states_at_fermi_level_per_eV_per_atom": 0.54, "unenhanced_sommerfeld_coefficient_mJ_per_K2_per_mol_of_atoms": 1.27, "density_g_per_cm3": 8.73, "volume_Å3_per_atom": 18.43, "magnetic_order": "antiferromagnetic", "kind_of_order_is_decided_in_this_method": true, "net_moment_μB_per_formula_unit": 0.0, "dimensions_of_bonding": 3, "is_polar": false, "nearest_neighbours_Å": {"Rh–As": 2.44, "Mn–Rh": 2.49, "La–As": 3.22}, "neighbours": {"La": "6 As (4 at 3.22 and 2 at 3.33 Å), 8 Rh (4 at 3.25 and 4 at 3.33 Å) and 2 Mn at 3.33 Å [LaAs₆ trigonal prism; 1 more As at 3.96 Å]", "Mn": "4 Rh at 2.49 Å, 4 As at 2.99 Å and 4 La at 3.33 Å", "Rh1 and Rh2": "4 As at 2.53 Å, 4 Rh at 2.99 Å and 4 La at 3.33 Å [RhAs₄ tetrahedron]", "Rh3": "3 As (1 at 2.44 and 2 at 2.49 Å), 2 Mn at 2.49 Å and 4 La at 3.25 Å", "As1": "4 Rh at 2.49 Å, 4 Mn at 2.99 Å and 4 La at 3.33 Å", "As2": "5 Rh (1 at 2.44 and 4 at 2.53 Å) and 4 La at 3.22 Å"}, "lowest_mixture_of_other_formulas": [{"formula": "LaRh3As2", "space_group": "C2/m", "share_of_atoms": 0.6, "formation_energy_eV_per_atom": -0.96, "structure_is_from": "Alexandria"}, {"formula": "LaAs", "space_group": "Fm-3m", "share_of_atoms": 0.2, "formation_energy_eV_per_atom": -1.838, "structure_is_from": "the Materials Project"}, {"formula": "MnRh", "space_group": "Pm-3m", "share_of_atoms": 0.2, "formation_energy_eV_per_atom": -0.42, "structure_is_from": "the Materials Project"}], "energy_above_that_mixture_meV_per_atom": 31}, "structure": {"cell": {"a": 4.231, "c": 10.294}, "sites": [["La", "2g", 0, 0.5, 0.2499], ["Mn", "1a", 0, 0, 0], ["Rh", "1c", 0.5, 0.5, 0.5], ["Rh", "1d", 0, 0, 0.5], ["Rh", "2g", 0, 0.5, 0.8724], ["As", "1b", 0.5, 0.5, 0], ["As", "2g", 0, 0.5, 0.635]], "relaxed_in": "r²SCAN", "before_relaxation": {"source": "a calculated one from the Alexandria database", "space_group": "P-4m2", "cell": {"a": 4.219, "c": 10.497}, "sites": [["La", "2g", 0, 0.5, 0.247], ["Mn", "1a", 0, 0, 0], ["Rh", "1c", 0.5, 0.5, 0.5], ["Rh", "1d", 0, 0, 0.5], ["Rh", "2g", 0, 0.5, 0.8671], ["As", "1b", 0.5, 0.5, 0], ["As", "2g", 0, 0.5, 0.6345]]}}, "notes_on_the_results": {"notes": ["Through its 6 As, La shares faces with 2 La, edges with 2 La, 2 Mn and 9 Rh, and corners with 8 La (La–As–La 127 to 137°), 4 Mn and 10 Rh. Through its 4 As, Mn shares edges with 4 La, 4 Mn and 4 Rh, and corners with 8 La, 4 Mn (Mn–As–Mn 180°) and 8 Rh. Through their 4 As, Rh1 and Rh2 each share edges with 4 La and 4 Rh, and corners with 8 La and 8 Rh (Rh–As–Rh 113 to 123°). Through its 3 As, Rh3 shares edges with 5 La and 2 Mn, and corners with 2 La, 4 Mn and 10 Rh (Rh–As–Rh 106 to 123°).", "The formation energy is relative to double hcp La, antiferromagnetic δ-Mn (lower in r²SCAN than its usual form), fcc Rh and black As (not its usual form)."]}, "run_times": {"relaxation_and_ground_state": ["The learned potential PET-OMat, first guess at the structure, which DFT may not use (10 atoms): 9 s on 4 vCPUs (AMD EPYC).", "r²SCAN single point, 3 runs (10 atoms, spin-polarised): from 21 s (64 k-points) to 43 s (324 k-points, light settings) on 4 vCPUs (AMD EPYC), summing to 1.7 min.", "r²SCAN single point, 11 runs (spin-polarised): from 13 s (20 atoms, 128 k-points, light settings) to 2.0 min (40 atoms, 128 k-points, light settings) on 16 vCPUs (AMD EPYC), summing to 7.2 min.", "r²SCAN relaxation, 3 runs (spin-polarised): from 27 s (10 atoms, 196 k-points, 6 steps) to 49 s (20 atoms, 100 k-points, 5 steps) on 16 vCPUs (AMD EPYC), summing to 2.0 min.", "r²SCAN single point with band energies (20 atoms, 288 k-points, bands at 72 k-points, spin-polarised): 89 s on 16 vCPUs (AMD EPYC).", "Together these used 3.0 vCPU-hours."]}}